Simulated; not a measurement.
{"formula": "Ba4Cu3Ge20", "space_group": "Pm-3n", "property": "the elastic constants, and the bulk, shear and Young's moduli, in a hybrid", "method": {"name": "small strains in a hybrid, starting from the crystal as relaxed in HSEsol", "program": "dft", "run_in": "HSEsol", "as_run": ["The DFT code strained the relaxed crystal in HSEsol. Its stresses are corrected for a coarse k-mesh by runs of r²SCAN. r²SCAN has next to no gap there, so that correction is rough. In our tests of HSE06 on six metals, a third fewer k-points along each axis of the coarse mesh moved the bulk modulus by up to 1% and the shear modulus by up to 17%."], "by_quantity": ["elastic constant C₁₁, elastic constant C₁₂, elastic constant C₁₃, elastic constant C₃₃, elastic constant C₄₄, elastic constant C₆₆, isotropic Poisson's ratio, isotropic shear modulus, isotropic Young's modulus: HSEsol; perhaps far from converged in the k-mesh"], "in_general": "The crystal is strained slightly along each independent direction, in the hybrid that relaxed it and its own magnetic order. Each cell's atoms are relaxed on a coarse k-mesh, and r²SCAN's change of stress on a fine one corrects for that, except in a magnetic or correlated insulator, or where a strain nearly closes r²SCAN's gap. The moduli are Hill's means at 0 K. The DFT code relaxes the crystal and each strained cell's atoms, and gives the stresses. Our own scripts combine them and fit the constants.", "caveats": ["A hybrid's shear constants of a metal may be far from converged on this k-mesh, and any instability may be the mesh's. In one test in PBE0, C₁₁ − C₁₂ ran from −29 to +86 GPa over five meshes.", "Those differ slightly, which adds to the error of any difference between the runs, and can by itself fail a check."]}, "caution": "Some of these results are doubtful; see the notes after them.", "structure": {"cell": {"a": 10.599}, "sites": [["Ba", "2a", 0, 0, 0], ["Ba", "6c", 0.25, 0, 0.5], ["Cu", "6d", 0.25, 0.5, 0], ["Ge", "16i", 0.1831, 0.1831, 0.1831], ["Ge", "24k", 0, 0.1191, 0.3154]], "relaxed_in": "HSEsol", "starting_structure": "a measured one from the Crystallography Open Database"}, "values": {"bulk_modulus_in_GPa": 68, "shear_modulus_in_GPa": 31, "Young's_modulus_in_GPa": 81}, "notes_on_the_results": {"notes": ["The DFT code strained the relaxed crystal in HSEsol. Its stresses are corrected for a coarse k-mesh by runs of r²SCAN. r²SCAN has next to no gap there, so that correction is rough. In our tests of HSE06 on six metals, a third fewer k-points along each axis of the coarse mesh moved the bulk modulus by up to 1% and the shear modulus by up to 17%.", "Elastic constants in GPa (atoms relaxed under strains of about 2%): C₁₁ = 99.0, C₁₂ = 53.0, C₄₄ = 37.9.", "A polycrystal, by Hill's mean: bulk modulus 68.4 GPa, shear modulus 31.0 GPa, Young's modulus 80.8 GPa, Poisson's ratio 0.30.", "A strain moves atoms by up to 0.14 Å, so a constant may depend on the strain's size.", "Held at HSEsol's lattice and not its own, and with its atoms relaxed, r²SCAN gives a bulk modulus of 72.6 GPa and a shear modulus of 34.6 GPa."]}, "run_times": {"this_calculation": ["r²SCAN relaxation in a fixed cell for the elastic constants, 3 runs (54 atoms, 6×6×6 k-mesh): from 9.5 min (3 steps) to 92 min (7 steps) on 16 vCPUs (Intel Xeon), summing to 3.0 h.", "HSEsol relaxation in a fixed cell for the elastic constants, 2 runs (54 atoms, 4 k-points, 6 steps): 22 to 28 min each on 32 vCPUs (AMD EPYC).", "r²SCAN single point for the elastic constants, 2 runs (54 atoms, 4 k-points): 62 to 65 s each on 4 vCPUs (AMD EPYC).", "r²SCAN single point for the elastic constants, 2 runs (54 atoms, 6×6×6 k-mesh): 4.9 to 9.4 min each on 16 vCPUs.", "Together these used 79 vCPU-hours."]}}